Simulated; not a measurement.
{"formula": "La4Ce3NdN8", "space_group": "R-3m", "property": "relaxed structure and formation energy", "method": {"name": "r²SCAN", "program": "our DFT code", "known_error": "On compounds of trivalent lanthanides with 4f in the core in our tests, it missed measured volumes by 1.5% and five formation enthalpies by 0.1 eV per atom on average. Its competing phases and elements may have used any of our builds. Put on one zero, their energies agreed within 0.13 meV per atom in nine of ten, but about one magnetic run in fifty ended in another state."}, "notes": ["A learned potential took the relaxation's first steps, and DFT finished it. No distortion of lower symmetry was looked for, except any that an order of spins or orbitals brings, so the crystal may be unstable against one.", "The hull is built from a list of measured and predicted phases of these elements, in the same method. Most of those were relaxed by a learned potential and then loosely by DFT, which in a few left the potential's cell as it was.", "The states at the Fermi level are averaged over about 0.1 eV.", "A label such as La1 counts that element's sites, in the structure's order.", "Our list of phases has no other structure of this formula, so none was compared.", "Nd is calculated as trivalent, with its 4f electrons held in the core, so their moment and levels are left out. Its PAW file is pslibrary's, regenerated with an added f projector that was set by agreement with VASP.", "Holding 4f in the core leaves false steps in formation energy from one lanthanide to the next. The energy above the hull mostly cancels these steps. r²SCAN leaves the 4f electron of trivalent Ce at the Fermi level, which can make an insulator a metal. A partly filled 4f shell has several states in r²SCAN, and a calculation can end in one that is up to 0.1 eV per atom above the lowest. A frozen 4f shell overstates the lanthanides' contraction.", "r²SCAN can give a metal moments that are too large, or that the real one lacks, and can choose the wrong order.", "The moment on Ce is the spin alone, without the orbital moment, which opposes the spin and is usually larger."], "caution": "Some of these results are doubtful; see the notes after them.", "structure": {"cell": {"a": 7.322, "c": 18.025}, "sites": [["La", "3a", 0, 0, 0], ["La", "9e", 0.5, 0, 0], ["Ce", "9d", 0.5, 0, 0.5], ["Nd", "3b", 0, 0, 0.5], ["N", "6c", 0, 0, 0.2442], ["N", "18h", 0.1637, 0.8363, 0.0882]], "relaxed_in": "r²SCAN", "before_relaxation": {"source": "a calculated one from the Alexandria database", "space_group": "R-3m", "cell": {"a": 7.304, "c": 17.992}, "sites": [["La", "3a", 0, 0, 0], ["La", "9e", 0.5, 0, 0], ["Ce", "9d", 0.5, 0, 0.5], ["Nd", "3b", 0, 0, 0.5], ["N", "6c", 0, 0, 0.2424], ["N", "18h", 0.1622, 0.8378, 0.0896]]}}, "values": {"formation_energy_eV_per_atom": -1.604, "energy_above_hull_meV_per_atom": 3, "band_gap_eV": 0.0, "states_at_fermi_level_per_eV_per_atom": 0.56, "unenhanced_sommerfeld_coefficient_mJ_per_K2_per_mol_of_atoms": 1.33, "density_g_per_cm3": 7.34, "volume_Å3_per_atom": 17.43, "magnetic_order_without_the_4f_moments_of_Nd": "antiferromagnetic", "kind_of_order_is_decided_in_this_method": false, "net_moment_without_the_4f_moments_of_Nd_μB_per_formula_unit": 0.0, "dimensions_of_bonding": 3, "is_polar": false, "nearest_neighbours_Å": {"Ce–N": 2.53, "Nd–N": 2.57, "La–N": 2.61}, "neighbours": {"La1": "6 N at 2.61 Å, 6 La at 3.66 Å and 6 Ce at 3.67 Å [LaN₆ octahedron, angles 87 to 93°]", "La2": "6 N (2 at 2.65 and 4 at 2.66 Å), 6 La at 3.66 Å, 4 Ce at 3.67 Å and 2 Nd at 3.67 Å [LaN₆ octahedron]", "Ce": "6 N at 2.53 Å, 4 Ce at 3.66 Å, 2 Nd at 3.66 Å and 6 La at 3.67 Å [CeN₆ octahedron]", "Nd": "6 N at 2.57 Å, 6 Ce at 3.66 Å and 6 La at 3.67 Å [NdN₆ octahedron]", "N1": "3 Ce at 2.53 Å and 3 La at 2.65 Å", "N2": "2 Ce at 2.53 Å, 1 Nd at 2.57 Å and 3 La (1 at 2.61 and 2 at 2.66 Å)"}, "lowest_mixture_of_other_formulas": [{"formula": "La5CeN6", "space_group": "C2/m", "share_of_atoms": 0.5, "formation_energy_eV_per_atom": -1.561, "structure_is_from": "Alexandria"}, {"formula": "Ce5Nd3N8", "space_group": "R-3m", "share_of_atoms": 0.333, "formation_energy_eV_per_atom": -1.671, "structure_is_from": "Alexandria"}, {"formula": "LaCeN2", "space_group": "R-3m", "share_of_atoms": 0.167, "formation_energy_eV_per_atom": -1.619, "structure_is_from": "the Materials Project"}], "energy_above_that_mixture_meV_per_atom": 3}, "notes_on_the_results": {"notes": ["Through its 6 N, La1 shares edges with 6 La and 6 Ce, and corners with 6 Nd. Through its 6 N, La2 shares edges with 6 La, 4 Ce and 2 Nd, and corners with 6 Ce. Through its 6 N, Ce shares edges with 6 La, 4 Ce and 2 Nd, and corners with 6 La. Through its 6 N, Nd shares edges with 6 La and 6 Ce, and corners with 6 La.", "The formation energy is relative to double hcp La, fcc Ce, double hcp Nd and N₂ molecules.", "The magnetic order is undecided, since the lowest states are too close to rank with confidence."]}, "run_times": {"relaxation_and_ground_state": ["The learned potential PET-OMat, first guess at the structure, which DFT may not use (16 atoms): 11 s on 4 vCPUs (AMD EPYC).", "Our DFT code, r²SCAN single point, 4 runs (16 atoms): from 18 s (5×5×5 k-mesh, light settings) to 38 s (5×5×5 k-mesh, spin-polarised, light settings) on 4 vCPUs (Intel Xeon), summing to 1.8 min.", "Our DFT code, r²SCAN single point, 9 runs (spin-polarised): from 13 s (16 atoms, 5×5×5 k-mesh, light settings) to 66 s (32 atoms, 512 k-points) on 16 vCPUs (Intel Xeon), summing to 6.3 min.", "Our DFT code, r²SCAN relaxation (16 atoms, 5×5×5 k-mesh, spin-polarised, 5 steps): 26 s on 16 vCPUs (Intel Xeon).", "Our DFT code, r²SCAN single point with band energies (32 atoms, 512 k-points, bands at 50 k-points, spin-polarised): 2.7 min on 16 vCPUs (Intel Xeon).", "Together these used 2.6 vCPU-hours."]}}